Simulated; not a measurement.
{"formula": "RbBaMnS4", "space_group": "P2_1/m", "property": "magnetocrystalline anisotropy and orbital moments", "method": {"name": "r²SCAN with spin–orbit coupling, in the projected form, by second variation", "program": "dft", "known_error": "Our tests hardly cover such a crystal, and so don't give its error. r²SCAN has no unique form for spins that can tilt. On 60 random magnets with small cells, in the DFT code but with older PAW data and coarser k-meshes, the spin–orbit part in its multicollinear form, which we trust less, differed from the projected form's by a median of 21%, and had the other sign for 6. In the projected form, second variation came within 10% of self-consistent runs for 56 of the 58 of those that had both."}, "notes": ["The anisotropy is for 0 K, and includes the dipolar energy. We haven't tested the orbital moments against measurements.", "An element's sites are numbered as they come in the structure.", "The remaining notes are on the crystal's structure and ground state.", "Without a U, the gap in r²SCAN+rVV10 of a compound with moments on an open d shell can be several times too narrow.", "r²SCAN+rVV10 can choose the wrong magnetic order, or give one to a crystal that really has none."], "caution": "Some of these results are doubtful; see the notes after them.", "structure": {"cell": {"a": 6.542, "b": 6.665, "c": 9.348, "beta": 109.26}, "sites": [["Rb", "2e", 0.1682, 0.25, 0.409], ["Ba", "2e", 0.2807, 0.25, 0.9701], ["Mn", "2e", 0.6708, 0.25, 0.7819], ["S", "2e", 0.822, 0.25, 0.0227], ["S", "2e", 0.8931, 0.25, 0.6651], ["S", "4f", 0.4681, -0.0002, 0.7299]], "relaxed_in": "r²SCAN+rVV10", "starting_structure": "a calculated one from the Alexandria database"}, "values": {"anisotropy_constant_MJ_per_m3": 0.0051, "anisotropy_energy_meV_per_magnetic_atom": 0.0061, "easy_axis": "b", "hard_axis": "[−0.82 0 1]", "direction_is_clear_of_the_known_error": false, "spin_magnetisation_T": 0.12, "orbital_moments_μB": {"spins along b": {"Mn": -0.006, "S1": -0.002, "S2": -0.004}, "spins along [1 0 0.53]": {"Mn": -0.005, "S1": 0.0, "S2": -0.003}}}, "ground_state": {"method": "r²SCAN+rVV10", "program": "dft", "energy_above_hull_meV_per_atom": 72, "magnetic_order": "ferromagnetic"}, "notes_on_the_results": {"notes": ["These values may be far off, even in sign, since it is an insulator whose Mn has 2 of one spin's d orbitals, and none of the other's, over 80% full.", "Spin–orbit coupling is added to the collinear state by second variation. In r²SCAN the spin moments within atomic spheres are Mn 1.84 μB. Without spin–orbit coupling, and on a rough k-mesh, the gap is about 0.8 eV.", "The easiest direction comes out as b. Spins along [1 0 0.53] cost 0.0061 meV per magnetic atom more, and along [−0.82 0 1], the hardest, 0.0116. The barrier between the first two is K = 0.0051 MJ/m³. K is less than semilocal functionals usually miss by in an insulator, so which direction is easier isn't settled.", "In meV per magnetic atom, the energy along [1 0 0.53] less that along b is made of +0.0063 from spin–orbit coupling in second variation and −0.0002 from the dipolar fields between the atoms (without a sample's shape). Half the change in each element's spin–orbit energy is Rb +0.0007, Ba +0.0041, Mn +0.0010, S +0.0004. That splits what two elements cause together equally between them, and would add up to the first part if second order were exact.", "Orbital moments are means over a site's atoms, projected on orthogonalised (Löwdin) atomic orbitals, in second variation, and positive where parallel to the atom's spin.", "The anisotropy field 2|K|/M would be 0.105 T and the hardness 0.66, but no field, magnetic hardness or energy product is given as a value, since K's sign isn't settled.", "The dipolar part is summed over the spin density of the run without spin–orbit coupling. It leaves out each atom's field on itself, taking an atom to be all the points that lie nearest to it.", "In its projected form, r²SCAN sees the spin density only along the direction that is being tested, so a tilt of the spins away from that direction has no exchange field.", "The finest k-mesh has 288 points, with a smearing of 0.05 eV. The directions are compared by their free energies at that smearing. The PAW data and the cutoff, of 528 eV, are the defaults of the DFT code."]}, "run_times": {"this_property": ["r²SCAN single point (14 atoms, 36 k-points, spin-polarised): 54 s on 4 vCPUs (Intel Xeon).", "NumPy and SciPy, dipolar sum over the spin density: 32 s on 4 vCPUs (Intel Xeon).", "r²SCAN single point with force-theorem magnetic anisotropy, continued from the converged state, 2 runs (14 atoms, 36 k-points, spin-polarised): 2.1 min and 6.9 min (288-point k-mesh for the non-self-consistent bands) on 4 vCPUs (Intel Xeon).", "Together these used 42 vCPU-minutes."]}}